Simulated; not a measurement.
{"formula": "C17H16N2", "space_group": "P-1", "property": "point defect", "of": {"defect": "N vacancy", "site": ["N", "2i", 0.1676, 0.8679, 0.1912]}, "method": {"name": "r²SCAN+rVV10 supercell at one k-point, searched from several starting structures in PBEsol, corrected for its size, and set against HSE06's band edges", "program": "VASP 6.6.1, with our DFT code for the band edges and the permittivity, and pydefect 0.10.1 for the correction", "known_error": "Seven anion vacancies' levels were 0.6 eV from measured ones on average; formation energies were 0.5 eV off for Schottky and Frenkel pairs, nearly all in halides, and a like calculation of neutral oxygen vacancies was 0.8 eV off."}, "notes": ["Charges from +3 to −1 were calculated, in a supercell of 140 atoms whose images lie 10.4 Å apart. There, at one mean-value k-point, away from Γ, VASP relaxed 15 defect structures with PBEsol, and then, with r²SCAN+rVV10, the best at each charge that the defect held. A relaxation stops, often at its first step in the second functional, once it is predicted to gain under 4 meV more in the first or 8 meV in the second, and that gain is counted. One that runs out of steps may have up to 50 meV left. The size correction (after Kumagai and Oba) uses a static permittivity of 2.7 to 3.6 by axis. Of two sites it is on the one that is lowest at a charge of +1, by 0.08 eV in PBEsol. Its other charges were started only there, and on another site its levels may differ.", "The remaining notes are on the crystal's structure and ground state.", "In a crystal of molecules, the gap in r²SCAN+rVV10 was typically 35 to 45% narrower than by G₀W₀ in our tests."], "caution": "Some of these results are doubtful; see the notes after them.", "values": {"host_band_gap_eV": 3.58, "stable_charges": [1, 0, -1], "transition_levels": [{"charges": "+1/0", "above_valence_band_eV": 0.36, "below_conduction_band_eV": 3.22}, {"charges": "0/-1", "above_valence_band_eV": 3.06, "below_conduction_band_eV": 0.52}], "formation_energy_with_fermi_level_at_valence_band_top_eV": {"+1": -0.28, "0": 0.08, "-1": 3.14}, "formation_energy_with_fermi_level_in_mid_gap_eV": 0.08, "growth_for_these_energies": {"chemical_potentials_from_elements_at_0_K_eV": {"N": -0.49}, "in_equilibrium_with": ["the phases into which the crystal would decompose, in its place", "elemental C", "solid CH₄ from the Materials Project", "solid NH₃ from the Materials Project"]}, "unpaired_electrons": {"+1": 0, "0": 1, "-1": 0}, "capture_of_a_carrier": {"charge_before": -1, "captures": "hole", "zero_phonon_line_eV": 3.06, "relaxation_energy_eV": 0.2, "mean_phonon_energy_meV": 123, "huang_rhys_factor": null, "classical_barrier_to_nonradiative_capture_eV": 10.06, "emission_peak_if_radiative_eV": 2.86, "emission_width_at_300_K_eV": 0.38}}, "structure": {"cell": {"a": 7.842, "b": 8.358, "c": 9.931, "alpha": 82.32, "beta": 89.11, "gamma": 79.53}, "sites": [["C", "2i", 0.0334, 0.3086, 0.4294], ["C", "2i", 0.0175, 0.754, 0.6836], ["C", "2i", 0.0449, 0.7225, 0.4459], ["C", "2i", 0.1475, 0.848, 0.6713], ["C", "2i", 0.1803, 0.2139, 0.9666], ["C", "2i", 0.1766, 0.8158, 0.4332], ["C", "2i", 0.1972, 0.3761, 0.9703], ["C", "2i", 0.2272, 0.8778, 0.5472], ["C", "2i", 0.2529, 0.9122, 0.0635], ["C", "2i", 0.2574, 0.8536, 0.3002], ["C", "2i", 0.2729, 0.0882, 0.0575], ["C", "2i", 0.3091, 0.4137, 0.0644], ["C", "2i", 0.3867, 0.1259, 0.152], ["C", "2i", 0.4061, 0.289, 0.1527], ["C", "2i", 0.4272, 0.2543, 0.6216], ["C", "2i", 0.4419, 0.8776, 0.3005], ["C", "2i", 0.4367, 0.4236, 0.6601], ["H", "2i", 0.0059, 0.6752, 0.357], ["H", "2i", 0.0454, 0.269, 0.2197], ["H", "2i", 0.0929, 0.1842, 0.8936], ["H", "2i", 0.1351, 0.3816, 0.42], ["H", "2i", 0.1238, 0.4732, 0.8994], ["H", "2i", 0.1869, 0.9009, 0.7569], ["H", "2i", 0.1715, 0.8971, 0.9796], ["H", "2i", 0.3268, 0.9532, 0.5389], ["H", "2i", 0.3223, 0.5402, 0.0673], ["H", "2i", 0.2998, 0.2226, 0.6435], ["H", "2i", 0.3355, 0.5173, 0.6078], ["H", "2i", 0.3805, 0.8334, 0.0564], ["H", "2i", 0.4188, 0.4244, 0.7693], ["H", "2i", 0.4379, 0.542, 0.3667], ["H", "2i", 0.4488, 0.2552, 0.5122], ["H", "2i", 0.4976, 0.3145, 0.2241], ["N", "2i", 0.1676, 0.8679, 0.1912], ["N", "2i", 0.4936, 0.0045, 0.2375]], "relaxed_in": "r²SCAN+rVV10", "starting_structure": "a measured one from the Crystallography Open Database"}, "ground_state": {"method": "r²SCAN+rVV10", "program": "our DFT code", "energy_above_hull_meV_per_atom": 181, "magnetic_order": "none"}, "notes_on_the_results": {"notes": ["Aligned by the mean electrostatic potential, HSE06's valence-band top lies 0.50 eV below r²SCAN+rVV10's, and its conduction-band bottom 0.46 eV above r²SCAN+rVV10's, whose gap is 2.62 eV with the supercell's settings. Unless it is said below, a deep level stays put while those edges move, so its depth changes by that edge's shift.", "At a charge of +1, one H atom nearby moves 2.1 Å, into the empty site, and then has 1 C at 1.09 Å, while 2 other H atoms move 1.1 Å, and two C have formed a bond of 1.48 Å. At a charge of 0, with one unpaired electron and 40% of the atoms' spin on one C and one N, one H atom nearby moves 2.1 Å, into the empty site, and then has 1 C at 1.10 Å, while one other H atom moves 1.1 Å towards the site, and two C have formed a bond of 1.50 Å. At a charge of −1, one H atom nearby moves 1.9 Å, into the empty site, and then has 1 C at 1.10 Å, and two C have formed a bond of 1.52 Å.", "By these energies the crystal can't form from H₂ and N₂ at 1000 K and 1 bar (−0.71 eV for H and −1.03 eV for N), so, of the growths that its competing phases allow, the one that needs the least of those gases is taken, whether or not it is the best. These energies put the crystal 181 meV per atom above its competing phases of other formulas, so it is taken as level with them, which narrows the chemical potentials' range or fixes them.", "At a charge of −1 the defect can capture a hole from the valence-band top, which frees 3.06 eV. The atoms then move, by 3.3 amu^½ Å in mass-weighted distance, and give 0.20 eV to phonons, so the emission peaks at 2.86 eV. Of that relaxation, 0.03 eV is the correction for the cell's size, mostly for the ions' polarisation beyond it. The motion and its forces are only those within the cell. By the forces that set off that motion, the phonons' mean energy is 123 meV, and so the Huang–Rhys factor is 1.6. That makes the band 0.37 eV wide at half its height in the cold, and 0.38 eV at 300 K. The two states' parabolas cross 10.1 eV up, which is the classical barrier to capture without light. Any error in HSE06's gap passes into these energies. Stiff modes rule the phonons' mean energy, and far softer ones the atoms' motion, so that Huang–Rhys factor can't be trusted. The hole is taken from its band's edge, though by this method it first traps itself in this crystal, by perhaps 0.18 eV, which would lower the zero-phonon line by as much. In our tests in GaN, this method's emission peaks were 0.15 to 0.9 eV too low.", "With the Fermi level less than 0.28 eV above the valence-band top, or less than 0.44 eV below the conduction-band bottom, its energy is below zero, so it would form until it had pushed the Fermi level back. No growth is in equilibrium with so unstable a crystal. Its own atoms' chemical potentials are on average 0.18 eV higher than those that are used, and one element's may be many times that, which would shift the formation energies, but not the levels.", "The level (+1/0) lies inside r²SCAN's own valence band, and would leave the gap if it moved with that edge to HSE06's. Only the nearest neighbours are listed, so longer bonds may be left out. HSE06 often makes so wide a gap too narrow, by a few tenths of an eV or, in the widest, by over 2 eV, so levels may lie further from one edge or both than is given, and one just inside the true gap may be missed. The edges' error also passes into the formation energies of charged states, and of those with a shallow or localised carrier.", "The remaining notes are on the crystal's structure and ground state.", "Its volume ends 7% smaller than in the measured structure from which it began. The calculation leaves out thermal and zero-point expansion."]}, "run_times": {"this_property": ["Our DFT code, r²SCAN single point, 2 runs (70 atoms): 6 s (18 k-points) and 14 s (64 k-points) on 16 vCPUs (AMD EPYC).", "Our DFT code, r²SCAN single point with band energies, 3 runs (70 atoms): from 12 s (18 k-points, bands at 44 k-points) to 29 s (40 k-points, bands at 4 k-points) on 16 vCPUs, summing to 58 s.", "Our DFT code, HSE06 single point with band energies (70 atoms, 18 k-points, bands at 2 k-points): 5.7 min on 32 vCPUs (Intel Xeon).", "Our DFT code, r²SCAN DFPT Γ-point phonons, permittivity and Born charges with their ground state (70 atoms, 32 k-points, further k-points of its own for the field's response): 5.3 min on 16 vCPUs (Intel Xeon).", "pydefect, finite-size charge corrections, 15 runs: 2 to 3 s each on 4 vCPUs, summing to 33 s.", "Its runs, timed or not, include those on the perfect crystal, and any on an element, but not those behind its hull of competing phases."]}}